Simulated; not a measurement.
{"series": "HF in amorphous films", "what_changes": "the film", "about": "These values are gathered from the members' own records, and the series may have further members that aren't given here. A pair of members is compared in the methods that have both. The methods disagree on it if two put it in opposite orders, each by more than any stated margin, and it's otherwise too close to tell if one is within that margin. Signs are counted likewise. A percentage is null where the mean size is within the margin. Agreement between methods doesn't show that they're right.", "quantities": [{"quantity": "the energy of solution at the lowest site, above the free gas, in eV", "methods_and_checks": ["Plane-wave PAW DFT in VASP 6.6.1, at Γ, as medians over up to five periodic amorphous cells of about 100 to 150 atoms, each with one whole, neutral molecule or atom of the gas. The cells were quenched by a learned potential, or built by bond switching with an assumed chemistry, and then relaxed by DFT. A learned potential proposed the sites and paths, with N₂ standing in for O₂ and NO, and r²SCAN+rVV10 converged those that decide. The other methods are single points at its structures, and r²SCAN alone lacks long-range dispersion. There is no zero-point or thermal term. Only the whole gas is followed. One that reacts with a film may be held more tightly, or pass through in another form, which these values leave out. r²SCAN+rVV10's medians, with zero-point energy, were compared with measurements by marks that were set beforehand. For He, Ne, H₂, O₂, Ar and N₂ in plain, melt-quenched amorphous SiO₂ they're 0.07 eV from silica glass's heats of solution on average, and five bind too strongly. That passes the mark of 0.1 eV, but is 64% of their mean size, so it shows little more than that they're small. SiO₂ of ordinary density that was built by bond switching does the same. No other member was checked."], "members": [{"member": "amorphous As₂Se₃", "note": "In 5 of 5 cells, r²SCAN+rVV10 gives -0.53, -0.50, -0.52, -0.54 and -0.56."}, {"member": "amorphous GeO₂", "note": "In 5 of 5 cells, r²SCAN+rVV10 gives -0.70, -0.71, -0.64, -0.79 and -0.66.", "PBE0-D3(BJ)": -0.5}, {"member": "amorphous GeSe₂", "note": "In 5 of 5 cells, r²SCAN+rVV10 gives -0.48, -0.45, -0.55, -0.44 and -0.61.", "r²SCAN+rVV10": -0.48, "r²SCAN": -0.34}, {"member": "amorphous GeS₂", "note": "In 5 of 5 cells, r²SCAN+rVV10 gives -0.48, -0.50, -0.49, -0.68 and -0.46.", "PBE0-D3(BJ)": -0.41, "r²SCAN": -0.36}, {"member": "amorphous SiBCN with 8% H", "note": "In 5 of 5 cells, r²SCAN+rVV10 gives -0.88, -0.91, -0.71, -0.78 and -0.78. Doubts: the gas sometimes reacted with the film in DFT, and often in the learned potential.", "r²SCAN+rVV10": -0.78}, {"member": "amorphous SiOCN with 11% H", "note": "In 5 of 5 cells, r²SCAN+rVV10 gives -0.66, -0.83, -0.78, -0.75 and -0.65. Doubts: the gas sometimes reacted with the film in the learned potential.", "r²SCAN+rVV10": -0.75, "PBE0-D3(BJ)": -0.68}, {"member": "amorphous SiO₂", "note": "In 5 of 5 cells, r²SCAN+rVV10 gives -0.49, -0.53, -0.51, -0.48 and -0.52.", "rev-vdW-DF2": -0.41, "r²SCAN": -0.36}, {"member": "amorphous SiO₂ of low density", "note": "In 5 of 5 cells, r²SCAN+rVV10 gives -0.58, -0.54, -0.48, -0.48 and -0.48.", "r²SCAN+rVV10": -0.48, "PBE0-D3(BJ)": -0.41, "r²SCAN": -0.37}, {"member": "amorphous SiO₂ of ordinary density, built by bond switching", "note": "In 5 of 5 cells, r²SCAN+rVV10 gives -0.55, -0.60, -0.50, -0.63 and -0.59.", "rev-vdW-DF2": -0.48}, {"member": "amorphous SiO₂ with one OH group to six Si", "note": "In 5 of 5 cells, r²SCAN+rVV10 gives -0.56, -0.73, -0.77, -0.74 and -0.68.", "rev-vdW-DF2": -0.61, "PBE0-D3(BJ)": -0.61}, {"member": "amorphous SiOₓ with x = 1.5", "note": "In 5 of 5 cells, r²SCAN+rVV10 gives -0.59, -0.59, -0.63, -0.60 and -0.58.", "PBE0-D3(BJ)": -0.48}, {"member": "amorphous SiOₓ with x = 1.75", "note": "In 5 of 5 cells, r²SCAN+rVV10 gives -0.49, -0.56, -0.58, -0.68 and -0.57."}, {"member": "amorphous Si₄O₅N₂", "note": "In 5 of 5 cells, r²SCAN+rVV10 gives -0.59, -0.54, -0.59, -0.67 and -0.60. Doubts: the gas sometimes reacted with the film in DFT.", "rev-vdW-DF2": -0.5, "PBE0-D3(BJ)": -0.48}, {"member": "amorphous silicon oxycarbide with 9% C and no H", "note": "In 5 of 5 cells, r²SCAN+rVV10 gives -0.55, -0.56, -0.61, -0.53 and -0.59. Doubts: the gas sometimes reacted with the film in the learned potential.", "PBE0-D3(BJ)": -0.44, "r²SCAN": -0.41}, {"member": "amorphous sp²-bonded BN", "note": "In 5 of 5 cells, r²SCAN+rVV10 gives -0.67, -0.62, -0.65, -0.78 and -0.66. Doubts: the gas sometimes reacted with the film in DFT, and often in the learned potential.", "r²SCAN+rVV10": -0.66, "r²SCAN": -0.48}, {"member": "borophosphosilicate glass with three B and two P to 14 Si", "note": "In 5 of 5 cells, r²SCAN+rVV10 gives -0.71, -0.77, -0.56, -0.70 and -0.90. Doubts: the gas sometimes reacted with the film in the learned potential."}, {"member": "borosilicate glass with four B to 15 Si", "note": "In 5 of 5 cells, r²SCAN+rVV10 gives -0.59, -0.57, -0.56, -0.65 and -0.54.", "rev-vdW-DF2": -0.48, "r²SCAN": -0.44}, {"member": "densified amorphous SiO₂", "note": "In 5 of 5 cells, r²SCAN+rVV10 gives -0.49, -0.53, -0.48, -0.46 and -0.53.", "rev-vdW-DF2": -0.35, "PBE0-D3(BJ)": -0.32, "r²SCAN": -0.31}, {"member": "fluorosilicate glass (SiOF) with 7% F", "note": "In 5 of 5 cells, r²SCAN+rVV10 gives -0.51, -0.48, -0.54, -0.49 and -0.48.", "rev-vdW-DF2": -0.37, "PBE0-D3(BJ)": -0.36, "r²SCAN": -0.34}, {"member": "hydrogenated amorphous carbon (a-C:H) with 36% H", "note": "In 5 of 5 cells, r²SCAN+rVV10 gives -0.60, -0.60, -0.46, -0.49 and -0.62.", "rev-vdW-DF2": -0.5}, {"member": "hydrogenated amorphous silicon carbide (SiC:H) with 42% H", "note": "In 5 of 5 cells, r²SCAN+rVV10 gives -0.53, -0.37, -0.45, -0.43 and -0.46.", "PBE0-D3(BJ)": -0.37, "r²SCAN": -0.31}, {"member": "hydrogenated amorphous silicon carbonitride (SiCN:H) with 21% H", "note": "In 5 of 5 cells, r²SCAN+rVV10 gives -0.79, -0.64, -0.78, -0.71 and -0.95. Doubts: the gas sometimes reacted with the film in DFT.", "r²SCAN+rVV10": -0.78}, {"member": "hydrogenated amorphous silicon carbonitride (SiCN:H) with 39% H", "note": "In 5 of 5 cells, r²SCAN+rVV10 gives -0.74, -0.79, -0.80, -0.82 and -0.86. Doubts: the gas sometimes reacted with the film in the learned potential.", "rev-vdW-DF2": -0.74, "r²SCAN": -0.66}, {"member": "hydrogenated amorphous silicon nitride (SiN:H) with 20% H", "note": "In 5 of 5 cells, r²SCAN+rVV10 gives -0.79, -0.80, -0.61, -0.93 and -0.70. Doubts: the gas often reacted with the film in DFT."}, {"member": "hydrogenated amorphous silicon, with 10% H", "note": "In 5 of 5 cells, r²SCAN+rVV10 gives -0.37, -0.24, -0.41, -0.32 and -0.36. Doubts: the gas sometimes reacted with the film in the learned potential.", "r²SCAN+rVV10": -0.36, "rev-vdW-DF2": -0.32, "PBE0-D3(BJ)": -0.29}, {"member": "organosilicate glass (SiCOH) with CH₂ as a quarter of its bridges", "note": "In 5 of 5 cells, r²SCAN+rVV10 gives -0.59, -0.59, -0.65, -0.58 and -0.58."}, {"member": "organosilicate glass (SiCOH) with one methyl group to each Si", "note": "In 5 of 5 cells, r²SCAN+rVV10 gives -0.58, -0.53, -0.57, -0.57 and -0.57.", "PBE0-D3(BJ)": -0.48, "r²SCAN": -0.44}, {"member": "organosilicate glass (SiCOH) with one methyl group to three Si", "note": "In 5 of 5 cells, r²SCAN+rVV10 gives -0.61, -0.55, -0.53, -0.56 and -0.51.", "rev-vdW-DF2": -0.5, "PBE0-D3(BJ)": -0.48, "r²SCAN": -0.44}, {"member": "organosilicate glass (SiCOH) with two methyl groups to three Si", "note": "In 5 of 5 cells, r²SCAN+rVV10 gives -0.54, -0.56, -0.53, -0.58 and -0.57."}, {"member": "phosphosilicate glass with one P to eight Si", "note": "In 5 of 5 cells, r²SCAN+rVV10 gives -0.80, -0.80, -0.73, -0.74 and -0.81.", "rev-vdW-DF2": -0.66, "PBE0-D3(BJ)": -0.66}, {"member": "porous organosilicate glass (SiCOH) with two methyl groups to three Si", "note": "In 5 of 5 cells, r²SCAN+rVV10 gives -0.51, -0.53, -0.51, -0.55 and -0.51.", "rev-vdW-DF2": -0.48}, {"member": "silicon-rich hydrogenated amorphous silicon nitride (SiN:H) with 13% H", "note": "In 5 of 5 cells, r²SCAN+rVV10 gives -0.67, -0.80, -0.73, -0.37 and -0.55. Doubts: the gas often reacted with the film in the learned potential."}]}, {"quantity": "the barrier to permeation, which is the highest energy on the lowest endless path minus the free gas's, in eV", "methods_and_checks": ["Plane-wave PAW DFT in VASP 6.6.1, at Γ, as medians over up to five periodic amorphous cells of about 100 to 150 atoms, each with one whole, neutral molecule or atom of the gas. The cells were quenched by a learned potential, or built by bond switching with an assumed chemistry, and then relaxed by DFT. A learned potential proposed the sites and paths, with N₂ standing in for O₂ and NO, and r²SCAN+rVV10 converged those that decide. The other methods are single points at its structures, and r²SCAN alone lacks long-range dispersion. There is no zero-point or thermal term. Only the whole gas is followed. One that reacts with a film may be held more tightly, or pass through in another form, which these values leave out. r²SCAN+rVV10's medians, with zero-point energy, were compared with measurements by marks that were set beforehand. Plain, melt-quenched amorphous SiO₂ passes, against silica glass. For He, Ne, H₂, O₂, Ar and N₂ the barriers to diffusion are off by 0.11 eV (14%) on average, and the permeabilities, at 200 to 1,000 °C, by a factor of 5. With Kr too, the permeabilities' activation energies are off by 0.16 eV (19%). Ar's barriers are too high, and O₂'s and N₂'s too low. SiO₂ of ordinary density that was built by bond switching is too open: its permeabilities are about 30 times too high, and their activation energies just miss their mark of 25%. A looser set of four barriers to diffusion, whose real films may differ from these cells, is off by 44%, and misses its mark of 35%. He's in amorphous ZrSiO₄ is within 1%, and water's is too low by under 10% in SiO₂ and by about a quarter in porous SiCOH, but H₂'s in hydrogenated carbon is six times too high. Against membranes that probably have pores or defects, with no mark, the activation energies of He and H₂ in SiC:H are six to eight times too high, and in the most methylated SiCOH, He's is about 20% too high and CO₂'s a third of the measured one. So a deposited film may pass a gas far more easily than these cells do. No other member was checked."], "members": [{"member": "amorphous As₂Se₃", "note": "In 5 of 5 cells, r²SCAN+rVV10 gives 0.28, 0.25, 0.30, 0.02 and 0.05. Doubts: a lower path may have been missed.", "PBE0-D3(BJ)": 0.27}, {"member": "amorphous GeO₂", "note": "In 5 of 5 cells, r²SCAN+rVV10 gives -0.19, -0.29, 0.19, -0.21 and 0.13. Doubts: a lower path may have been missed; in DFT the gas reacts on its path; a cell's value may be too low."}, {"member": "amorphous GeSe₂", "note": "In 5 of 5 cells, r²SCAN+rVV10 gives 0.15, -0.02, -0.05, -0.01 and -0.19. Doubts: a lower path may have been missed; a relaxation failed."}, {"member": "amorphous GeS₂", "note": "In 5 of 5 cells, r²SCAN+rVV10 gives -0.08, -0.03, -0.11, -0.28 and -0.13."}, {"member": "amorphous SiBCN with 8% H", "note": "In 3 of 5 cells, r²SCAN+rVV10 gives -0.13, -0.20 and -0.08. Doubts: the gas sometimes reacted with the film in DFT, and often in the learned potential; the cells with no path may be the higher ones; in DFT the gas reacts on its path."}, {"member": "amorphous SiOCN with 11% H", "note": "In 5 of 5 cells, r²SCAN+rVV10 gives -0.34, -0.22, -0.03, -0.37 and 0.81. Doubts: the gas sometimes reacted with the film in the learned potential; a cell's value may be too low; a lower path may have been missed."}, {"member": "amorphous SiO₂", "note": "In 5 of 5 cells, r²SCAN+rVV10 gives -0.03, 0.06, -0.05, -0.26 and 0.04. Doubts: a lower path may have been missed; a cell's value may be too low."}, {"member": "amorphous SiO₂ of low density", "note": "In 5 of 5 cells, r²SCAN+rVV10 gives -0.24, -0.23, -0.24, -0.16 and -0.23. Doubts: a cell's value may be too low; a lower path may have been missed.", "rev-vdW-DF2": -0.17, "PBE0-D3(BJ)": -0.17}, {"member": "amorphous SiO₂ of ordinary density, built by bond switching", "note": "In 5 of 5 cells, r²SCAN+rVV10 gives -0.20, 0.07, -0.10, -0.18 and 0.21."}, {"member": "amorphous SiO₂ with one OH group to six Si", "note": "In 5 of 5 cells, r²SCAN+rVV10 gives 0.26, -0.30, 0.12, -0.15 and -0.04. Doubts: a lower path may have been missed."}, {"member": "amorphous SiOₓ with x = 1.5", "note": "In 5 of 5 cells, r²SCAN+rVV10 gives 0.18, 0.00, 0.06, 0.43 and -0.30. Doubts: a lower path may have been missed."}, {"member": "amorphous SiOₓ with x = 1.75", "note": "In 5 of 5 cells, r²SCAN+rVV10 gives 0.07, -0.20, 0.28, -0.25 and 0.16. Doubts: a cell's value may be too low."}, {"member": "amorphous Si₄O₅N₂", "note": "In 5 of 5 cells, r²SCAN+rVV10 gives 0.45, 0.57, 0.22, 0.59 and -0.04. Doubts: the gas sometimes reacted with the film in DFT; in DFT the gas reacts on its path.", "PBE0-D3(BJ)": 0.61}, {"member": "amorphous silicon oxycarbide with 9% C and no H", "note": "In 5 of 5 cells, r²SCAN+rVV10 gives 1.30, -0.27, -0.22, -0.07 and -0.21. Doubts: the gas sometimes reacted with the film in DFT; a lower path may have been missed; a cell's value may be too low."}, {"member": "amorphous sp²-bonded BN", "note": "In 2 of 5 cells, r²SCAN+rVV10 gives 2.27 and 0.06. Doubts: the gas sometimes reacted with the film in DFT, and often in the learned potential; the cells with no path may be the higher ones; in DFT the gas reacts on its path.", "rev-vdW-DF2": 1.25, "PBE0-D3(BJ)": 1.29, "r²SCAN": 1.35}, {"member": "borophosphosilicate glass with three B and two P to 14 Si", "note": "In 5 of 5 cells, r²SCAN+rVV10 gives -0.17, 0.15, 0.23, -0.16 and -0.21. Doubts: the gas sometimes reacted with the film in the learned potential.", "PBE0-D3(BJ)": 0.01, "r²SCAN": -0.01}, {"member": "borosilicate glass with four B to 15 Si", "note": "In 5 of 5 cells, r²SCAN+rVV10 gives -0.03, -0.06, 0.09, -0.03 and 0.14. Doubts: a cell's value may be too low."}, {"member": "densified amorphous SiO₂", "note": "Doubts: a lower path may have been missed.", "rev-vdW-DF2": 0.74}, {"member": "fluorosilicate glass (SiOF) with 7% F", "note": "In 5 of 5 cells, r²SCAN+rVV10 gives -0.05, -0.14, 0.03, -0.26 and -0.24. Doubts: a lower path may have been missed.", "rev-vdW-DF2": -0.01, "PBE0-D3(BJ)": 0.0, "r²SCAN": 0.01}, {"member": "hydrogenated amorphous carbon (a-C:H) with 36% H", "note": "In 5 of 5 cells, r²SCAN+rVV10 gives 0.63, 0.17, 0.80, 0.65 and 0.52.", "rev-vdW-DF2": 0.75, "PBE0-D3(BJ)": 0.75}, {"member": "hydrogenated amorphous silicon carbide (SiC:H) with 42% H", "note": "In 5 of 5 cells, r²SCAN+rVV10 gives 0.67, 0.72, 0.09, 0.69 and 0.30."}, {"member": "hydrogenated amorphous silicon carbonitride (SiCN:H) with 21% H", "note": "In 3 of 5 cells, r²SCAN+rVV10 gives 0.89, 0.33 and -0.33. Doubts: the gas sometimes reacted with the film in DFT; the cells with no path may be the higher ones; in DFT the gas reacts on its path; a cell's value may be too low.", "rev-vdW-DF2": 0.5, "r²SCAN": 0.5}, {"member": "hydrogenated amorphous silicon carbonitride (SiCN:H) with 39% H", "note": "In 5 of 5 cells, r²SCAN+rVV10 gives -0.20, 0.00, -0.19, -0.28 and 0.45. Doubts: the gas sometimes reacted with the film in the learned potential; a lower path may have been missed; a cell's value is only a lower bound; a relaxation failed; a cell's highest top wasn't reached."}, {"member": "hydrogenated amorphous silicon nitride (SiN:H) with 20% H", "note": "In 3 of 5 cells, r²SCAN+rVV10 gives 0.19, 2.19 and -0.10. Doubts: the gas often reacted with the film in DFT; the cells with no path may be the higher ones; a cell's value may be too low.", "r²SCAN": 0.35}, {"member": "hydrogenated amorphous silicon, with 10% H", "note": "Doubts: the gas sometimes reacted with the film in DFT; a lower path may have been missed; another electronic state may be lower; a cell's value may be too low.", "r²SCAN+rVV10": 2.32, "rev-vdW-DF2": 2.15, "PBE0-D3(BJ)": 2.51, "r²SCAN": 2.49}, {"member": "organosilicate glass (SiCOH) with CH₂ as a quarter of its bridges", "note": "In 5 of 5 cells, r²SCAN+rVV10 gives -0.04, -0.16, -0.30, -0.22 and 0.19."}, {"member": "organosilicate glass (SiCOH) with one methyl group to each Si", "note": "In 5 of 5 cells, r²SCAN+rVV10 gives -0.16, -0.04, -0.23, -0.18 and -0.19. Doubts: a lower path may have been missed; a cell's value may be too low."}, {"member": "organosilicate glass (SiCOH) with one methyl group to three Si", "note": "In 5 of 5 cells, r²SCAN+rVV10 gives -0.24, -0.27, -0.13, -0.25 and -0.08. Doubts: a lower path may have been missed.", "r²SCAN+rVV10": -0.24}, {"member": "organosilicate glass (SiCOH) with two methyl groups to three Si", "note": "In 5 of 5 cells, r²SCAN+rVV10 gives -0.10, -0.22, -0.23, -0.21 and -0.21. Doubts: a relaxation failed; a lower path may have been missed; a cell's value may be too low."}, {"member": "phosphosilicate glass with one P to eight Si", "note": "In 5 of 5 cells, r²SCAN+rVV10 gives -0.11, 0.00, 0.09, -0.12 and -0.30. Doubts: a lower path may have been missed."}, {"member": "porous organosilicate glass (SiCOH) with two methyl groups to three Si", "note": "In 5 of 5 cells, r²SCAN+rVV10 gives -0.28, -0.24, -0.24, -0.19 and -0.28. Doubts: a lower path may have been missed; a cell's value may be too low.", "r²SCAN+rVV10": -0.24}]}, {"quantity": "the barrier to diffusion, which is the highest energy on the lowest endless path minus the lowest site's, in eV", "methods_and_checks": ["Plane-wave PAW DFT in VASP 6.6.1, at Γ, as medians over up to five periodic amorphous cells of about 100 to 150 atoms, each with one whole, neutral molecule or atom of the gas. The cells were quenched by a learned potential, or built by bond switching with an assumed chemistry, and then relaxed by DFT. A learned potential proposed the sites and paths, with N₂ standing in for O₂ and NO, and r²SCAN+rVV10 converged those that decide. The other methods are single points at its structures, and r²SCAN alone lacks long-range dispersion. There is no zero-point or thermal term. Only the whole gas is followed. One that reacts with a film may be held more tightly, or pass through in another form, which these values leave out. r²SCAN+rVV10's medians, with zero-point energy, were compared with measurements by marks that were set beforehand. Plain, melt-quenched amorphous SiO₂ passes, against silica glass. For He, Ne, H₂, O₂, Ar and N₂ the barriers to diffusion are off by 0.11 eV (14%) on average, and the permeabilities, at 200 to 1,000 °C, by a factor of 5. With Kr too, the permeabilities' activation energies are off by 0.16 eV (19%). Ar's barriers are too high, and O₂'s and N₂'s too low. SiO₂ of ordinary density that was built by bond switching is too open: its permeabilities are about 30 times too high, and their activation energies just miss their mark of 25%. A looser set of four barriers to diffusion, whose real films may differ from these cells, is off by 44%, and misses its mark of 35%. He's in amorphous ZrSiO₄ is within 1%, and water's is too low by under 10% in SiO₂ and by about a quarter in porous SiCOH, but H₂'s in hydrogenated carbon is six times too high. Against membranes that probably have pores or defects, with no mark, the activation energies of He and H₂ in SiC:H are six to eight times too high, and in the most methylated SiCOH, He's is about 20% too high and CO₂'s a third of the measured one. So a deposited film may pass a gas far more easily than these cells do. No other member was checked."], "members": [{"member": "amorphous As₂Se₃", "note": "In 5 of 5 cells, r²SCAN+rVV10 gives 0.81, 0.76, 0.82, 0.56 and 0.62. Doubts: a lower path may have been missed.", "rev-vdW-DF2": 0.66, "r²SCAN": 0.74}, {"member": "amorphous GeO₂", "note": "In 5 of 5 cells, r²SCAN+rVV10 gives 0.50, 0.41, 0.83, 0.58 and 0.79. Doubts: a lower path may have been missed; in DFT the gas reacts on its path; a cell's value may be too low."}, {"member": "amorphous GeSe₂", "note": "In 5 of 5 cells, r²SCAN+rVV10 gives 0.62, 0.43, 0.51, 0.44 and 0.43. Doubts: a lower path may have been missed; a relaxation failed.", "r²SCAN+rVV10": 0.44, "rev-vdW-DF2": 0.41, "r²SCAN": 0.44}, {"member": "amorphous GeS₂", "note": "In 5 of 5 cells, r²SCAN+rVV10 gives 0.40, 0.46, 0.38, 0.39 and 0.33.", "rev-vdW-DF2": 0.41}, {"member": "amorphous SiBCN with 8% H", "note": "In 3 of 5 cells, r²SCAN+rVV10 gives 0.75, 0.71 and 0.70. Doubts: the gas sometimes reacted with the film in DFT, and often in the learned potential; the cells with no path may be the higher ones; in DFT the gas reacts on its path.", "rev-vdW-DF2": 0.75}, {"member": "amorphous SiOCN with 11% H", "note": "In 5 of 5 cells, r²SCAN+rVV10 gives 0.32, 0.60, 0.75, 0.38 and 1.45. Doubts: the gas sometimes reacted with the film in the learned potential; a cell's value may be too low; a lower path may have been missed.", "rev-vdW-DF2": 0.64, "PBE0-D3(BJ)": 0.66}, {"member": "amorphous SiO₂", "note": "In 5 of 5 cells, r²SCAN+rVV10 gives 0.46, 0.59, 0.47, 0.22 and 0.56. Doubts: a lower path may have been missed; a cell's value may be too low.", "rev-vdW-DF2": 0.5, "r²SCAN": 0.48}, {"member": "amorphous SiO₂ of low density", "note": "In 5 of 5 cells, r²SCAN+rVV10 gives 0.33, 0.31, 0.24, 0.32 and 0.25. Doubts: a cell's value may be too low; a lower path may have been missed.", "r²SCAN+rVV10": 0.31, "rev-vdW-DF2": 0.27, "PBE0-D3(BJ)": 0.24}, {"member": "amorphous SiO₂ of ordinary density, built by bond switching", "note": "In 5 of 5 cells, r²SCAN+rVV10 gives 0.34, 0.67, 0.40, 0.45 and 0.80.", "r²SCAN": 0.44}, {"member": "amorphous SiO₂ with one OH group to six Si", "note": "In 5 of 5 cells, r²SCAN+rVV10 gives 0.82, 0.43, 0.89, 0.59 and 0.63. Doubts: a lower path may have been missed.", "PBE0-D3(BJ)": 0.64}, {"member": "amorphous SiOₓ with x = 1.5", "note": "Doubts: a lower path may have been missed.", "PBE0-D3(BJ)": 0.68}, {"member": "amorphous SiOₓ with x = 1.75", "note": "In 5 of 5 cells, r²SCAN+rVV10 gives 0.56, 0.35, 0.86, 0.43 and 0.73. Doubts: a cell's value may be too low.", "rev-vdW-DF2": 0.66}, {"member": "amorphous Si₄O₅N₂", "note": "Doubts: the gas sometimes reacted with the film in DFT; in DFT the gas reacts on its path."}, {"member": "amorphous silicon oxycarbide with 9% C and no H", "note": "In 5 of 5 cells, r²SCAN+rVV10 gives 1.85, 0.30, 0.38, 0.46 and 0.38. Doubts: the gas sometimes reacted with the film in DFT; a lower path may have been missed; a cell's value may be too low.", "PBE0-D3(BJ)": 0.36}, {"member": "amorphous sp²-bonded BN", "note": "In 2 of 5 cells, r²SCAN+rVV10 gives 2.89 and 0.72. Doubts: the gas sometimes reacted with the film in DFT, and often in the learned potential; the cells with no path may be the higher ones; in DFT the gas reacts on its path.", "rev-vdW-DF2": 1.79, "PBE0-D3(BJ)": 1.75}, {"member": "borophosphosilicate glass with three B and two P to 14 Si", "note": "In 5 of 5 cells, r²SCAN+rVV10 gives 0.54, 0.92, 0.79, 0.54 and 0.69. Doubts: the gas sometimes reacted with the film in the learned potential."}, {"member": "borosilicate glass with four B to 15 Si", "note": "In 5 of 5 cells, r²SCAN+rVV10 gives 0.56, 0.51, 0.65, 0.62 and 0.67. Doubts: a cell's value may be too low."}, {"member": "densified amorphous SiO₂", "note": "Doubts: a lower path may have been missed."}, {"member": "fluorosilicate glass (SiOF) with 7% F", "note": "In 5 of 5 cells, r²SCAN+rVV10 gives 0.45, 0.34, 0.56, 0.22 and 0.25. Doubts: a lower path may have been missed.", "r²SCAN+rVV10": 0.34, "rev-vdW-DF2": 0.36, "PBE0-D3(BJ)": 0.36, "r²SCAN": 0.35}, {"member": "hydrogenated amorphous carbon (a-C:H) with 36% H"}, {"member": "hydrogenated amorphous silicon carbide (SiC:H) with 42% H", "rev-vdW-DF2": 1.14, "PBE0-D3(BJ)": 1.02, "r²SCAN": 1.08}, {"member": "hydrogenated amorphous silicon carbonitride (SiCN:H) with 21% H", "note": "Doubts: the gas sometimes reacted with the film in DFT; the cells with no path may be the higher ones; in DFT the gas reacts on its path; a cell's value may be too low.", "rev-vdW-DF2": 1.23, "PBE0-D3(BJ)": 1.1}, {"member": "hydrogenated amorphous silicon carbonitride (SiCN:H) with 39% H", "note": "In 5 of 5 cells, r²SCAN+rVV10 gives 0.54, 0.79, 0.61, 0.54 and 1.31. Doubts: the gas sometimes reacted with the film in the learned potential; a lower path may have been missed; a cell's value is only a lower bound; a relaxation failed; a cell's highest top wasn't reached.", "r²SCAN+rVV10": 0.61}, {"member": "hydrogenated amorphous silicon nitride (SiN:H) with 20% H", "note": "In 3 of 5 cells, r²SCAN+rVV10 gives 0.98, 3.12 and 0.60. Doubts: the gas often reacted with the film in DFT; the cells with no path may be the higher ones; a cell's value may be too low.", "PBE0-D3(BJ)": 0.96, "r²SCAN": 0.97}, {"member": "hydrogenated amorphous silicon, with 10% H", "note": "Doubts: the gas sometimes reacted with the film in DFT; a lower path may have been missed; another electronic state may be lower; a cell's value may be too low.", "r²SCAN+rVV10": 2.68, "rev-vdW-DF2": 2.53, "PBE0-D3(BJ)": 2.83, "r²SCAN": 2.71}, {"member": "organosilicate glass (SiCOH) with CH₂ as a quarter of its bridges", "note": "In 5 of 5 cells, r²SCAN+rVV10 gives 0.55, 0.44, 0.35, 0.36 and 0.77.", "r²SCAN+rVV10": 0.44, "rev-vdW-DF2": 0.5}, {"member": "organosilicate glass (SiCOH) with one methyl group to each Si", "note": "In 5 of 5 cells, r²SCAN+rVV10 gives 0.42, 0.49, 0.33, 0.39 and 0.38. Doubts: a lower path may have been missed; a cell's value may be too low.", "PBE0-D3(BJ)": 0.41}, {"member": "organosilicate glass (SiCOH) with one methyl group to three Si", "note": "In 5 of 5 cells, r²SCAN+rVV10 gives 0.37, 0.28, 0.39, 0.32 and 0.43. Doubts: a lower path may have been missed.", "r²SCAN+rVV10": 0.37, "rev-vdW-DF2": 0.41, "r²SCAN": 0.36}, {"member": "organosilicate glass (SiCOH) with two methyl groups to three Si", "note": "In 5 of 5 cells, r²SCAN+rVV10 gives 0.43, 0.35, 0.30, 0.37 and 0.36. Doubts: a relaxation failed; a lower path may have been missed; a cell's value may be too low.", "r²SCAN+rVV10": 0.36, "rev-vdW-DF2": 0.41, "PBE0-D3(BJ)": 0.34, "r²SCAN": 0.35}, {"member": "phosphosilicate glass with one P to eight Si", "note": "In 5 of 5 cells, r²SCAN+rVV10 gives 0.69, 0.80, 0.81, 0.62 and 0.52. Doubts: a lower path may have been missed.", "PBE0-D3(BJ)": 0.78}, {"member": "porous organosilicate glass (SiCOH) with two methyl groups to three Si", "note": "In 5 of 5 cells, r²SCAN+rVV10 gives 0.23, 0.29, 0.28, 0.36 and 0.23. Doubts: a lower path may have been missed; a cell's value may be too low.", "rev-vdW-DF2": 0.29, "PBE0-D3(BJ)": 0.29, "r²SCAN": 0.27}]}]}